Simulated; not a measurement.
{"formula": "CaCu12", "space_group": "I4/mmm", "property": "Bader charges", "method": {"name": "r²SCAN, with Bader's analysis of the density", "program": "our DFT code", "known_error": "In our tests on over 100 crystals, our DFT code's and VASP's mean charges of an element differed by 0.01 e in the median, and by about 0.3 e at most, in perchlorates, where our DFT code's match a calculation with all the electrons."}, "notes": ["Sites are numbered by element in the order of the structure's list, and are given only where an element's atoms differ by 0.05 e or more.", "A Bader charge is not an oxidation state: in a salt it's usually smaller, and in an alloy it also counts how the atoms share the space.", "Our own script averages the atoms' charges, and gives any maximum of the density on a bond between two like atoms of a non-metal or metalloid to those atoms.", "Electrons between the atoms, as in an electride, count as an atom's unless the density has a maximum there."], "structure": {"cell": {"a": 8.387, "c": 4.797}, "sites": [["Ca", "2a", 0, 0, 0], ["Cu", "8f", 0.25, 0.25, 0.25], ["Cu", "8i", 0.3563, 0, 0], ["Cu", "8j", 0.2726, 0.5, 0]], "relaxed_in": "r²SCAN", "starting_structure": "a calculated one from the Alexandria database"}, "values": {"mean_charges_e": {"Ca": 1.4, "Cu": -0.12}, "charges_of_unlike_sites_e": {"Cu1": -0.16, "Cu2": -0.02, "Cu3": -0.17}, "mean_basin_volumes_Å3": {"Ca": 12.6, "Cu": 13.0}}, "ground_state": {"method": "r²SCAN", "program": "our DFT code", "energy_above_hull_meV_per_atom": 27, "magnetic_order": "none"}, "run_times": {"this_property": ["Our DFT code, r²SCAN single point with Bader charges (13 atoms, 500 k-points): 34 s on 4 vCPUs (AMD EPYC)."]}}